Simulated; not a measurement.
{"formula": "Y6ZnBi2", "space_group": "P-62m", "property": "electric field gradients and quadrupole couplings", "method": {"name": "r²SCAN+rVV10", "program": "dft", "known_error": "In our tests on 74 crystals, none a known magnet or with a U, 83 quadrupole couplings lay typically 10% from the measured ones, but small ones can be far off, and in four salts with nearly degenerate d orbitals Fe's Mössbauer splittings were mostly 1.6 to 3 times too large."}, "notes": ["The gradients are for atoms at rest. Vzz is the tensor's principal value of largest size. A coupling is the size of eQVzz/h, for the isotope's tabulated quadrupole moment Q (Stone, IAEA, INDC(NDS)-0833, 2021, and for Bi arXiv:2503.19488). A site's number counts its element's sites in the structure's order. The gradients are calculated with harder PAW data than usual, which can change the gradients at elements other than Bi by about a tenth.", "Spin–orbit coupling is left out, which can move the gradients at and beside Bi. In our tests it moved some heavy elements' by next to nothing, and Bi's in Bi₂Se₃ by over half.", "The gradients are those of the magnetic state, whose order, uneven filling of the orbitals or slight distortion can give a site a gradient or an asymmetry that the structure's symmetry forbids. Where it makes a site's atoms differ, the largest is given. An NQR line leaves out the hyperfine field of that order, which would split it.", "The remaining notes are on the crystal's structure and ground state.", "r²SCAN+rVV10 can give a metal moments that are too large, or that the real one lacks, and can choose the wrong order."], "caution": "Some of these results are doubtful; see the notes after them.", "structure": {"cell": {"a": 8.295, "c": 4.316}, "sites": [["Y", "3f", 0.4071, 0, 0], ["Y", "3g", 0.7604, 0, 0.5], ["Zn", "1a", 0, 0, 0], ["Bi", "2d", "1/3", "2/3", 0.5]], "relaxed_in": "r²SCAN+rVV10", "starting_structure": "a calculated one from the Alexandria database"}, "values": {"sites": {"Y1": {"Vzz_1e21_V_per_m2": -3.12, "asymmetry": 0.39}, "Y2": {"Vzz_1e21_V_per_m2": 2.85, "asymmetry": 0.51}, "Zn": {"Vzz_1e21_V_per_m2": -2.92, "asymmetry": 0.0, "isotope": "67Zn", "quadrupole_coupling_size_MHz": 8.62, "highest_NQR_line_MHz": 2.59}, "Bi": {"Vzz_1e21_V_per_m2": -1.14, "asymmetry": 0.0, "Vzz_axis": "along c", "isotope": "209Bi", "quadrupole_coupling_size_MHz": 11.6, "highest_NQR_line_MHz": 1.94}}}, "ground_state": {"method": "r²SCAN+rVV10", "program": "dft", "energy_above_hull_meV_per_atom": 0, "magnetic_order": "ferromagnetic"}, "notes_on_the_results": {"notes": ["By Löwdin's projections, Bi's p orbital along the axis of Vzz holds 1.31 electrons, and the two across it 1.31 each on average. These counts move charge from anions to cations, so they compare only between sites with like neighbours, and to about 0.03 electron. In our tests an imbalance of under 0.2 electron followed the gradient poorly.", "At Y1, Y2 and Zn, a coarser mesh of k-points may change the gradient by up to a quarter, or by 0.04 × 10²¹ V/m² where it is small."]}, "run_times": {"this_property": ["r²SCAN+rVV10 single point with electric field gradients, 2 runs (9 atoms, spin-polarised, 800 eV cutoff): 3.2 min (960 k-points) and 5.8 min (1,900 k-points) on 16 vCPUs (AMD EPYC).", "r²SCAN+rVV10 single point (9 atoms, 432 k-points, spin-polarised): 58 s on 16 vCPUs (AMD EPYC).", "Together these used 2.7 vCPU-hours."]}}